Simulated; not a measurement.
{"formula": "ScMgAg", "space_group": "I4mm", "property": "plasma frequency and Fermi velocity", "method": {"name": "r²SCAN", "program": "The DFT code and BoltzTraP2 26.3.1", "known_error": "In our tests on 28 metals, its plasma frequencies missed the measured ones by 13% in the median and were mostly too high, most of all in the magnets Fe and FeSn, at 1.7 and 2.6 times the measured."}, "notes": ["BoltzTraP2 interpolated the bands from 278 irreducible k-points. The sums over the Fermi surface are at 300 K, without spin–orbit coupling. The plasma frequency is Drude's, unscreened. All electrons are taken to have one mean free path λ, which isn't calculated. Correlations that make electrons heavier are left out."], "structure": {"cell": {"a": 3.281, "c": 11.487}, "sites": [["Sc", "2a", 0, 0, 0], ["Mg", "2a", 0, 0, 0.3012], ["Ag", "2a", 0, 0, 0.6566]], "relaxed_in": "r²SCAN", "starting_structure": "a calculated one from the Alexandria database"}, "values": {"plasma_frequency_eV": 5.28, "rms_fermi_velocity_1e5_m_per_s": 5.7, "resistivity_times_mean_free_path_1e-16_ohm_m2": 10.5, "lowest_plasma_frequency_eV": 5.27, "highest_plasma_frequency_eV": 5.28, "resistivity_times_mean_free_path_along_best_axis_1e-16_ohm_m2": 10.4, "resistivity_times_mean_free_path_along_worst_axis_1e-16_ohm_m2": 10.7}, "ground_state": {"method": "r²SCAN", "program": "dft", "energy_above_hull_meV_per_atom": 37, "magnetic_order": "none"}, "notes_on_the_results": {"notes": ["The plasma frequency is 5.27 eV in the ab plane and 5.28 along c, with a root mean square of 5.28. On their own k-mesh, these sums have 0.67 states per eV and atom at the Fermi level.", "The resistivity times λ is 10.4 × 10⁻¹⁶ Ω m² in the ab plane and 10.7 along c, with a harmonic mean of 10.5.", "The remaining notes are on the crystal's structure and ground state.", "Another structure of this formula, one built by analogy with a form of YMgAg, in space group P-62m, lies 30 meV per atom below the crystal."]}, "run_times": {"this_property": ["r²SCAN single point with band energies, 3 runs (3 atoms, 800 k-points): from 8 s (bands at 278 k-points) to 11 s (bands at 108 k-points) on 4 vCPUs, summing to 28 s.", "BoltzTraP2, band interpolation and Boltzmann transport, 2 runs (3 atoms, 3 bands): 11 s (108 irreducible k-points) and 14 s (278 irreducible k-points) on 4 vCPUs (Intel Xeon).", "Together these used 3.5 vCPU-minutes."]}}